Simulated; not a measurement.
{"formula": "LaAu12Al6", "space_group": "R-3m", "property": "Bader charges", "method": {"name": "r²SCAN, with Bader's analysis of the density", "program": "our DFT code", "known_error": "In our tests on over 100 crystals, our DFT code's and VASP's mean charges of an element differed by 0.01 e in the median, and by about 0.3 e at most, in perchlorates, where our DFT code's match a calculation with all the electrons."}, "notes": ["Sites are numbered by element in the order of the structure's list, and are given only where an element's atoms differ by 0.05 e or more.", "A Bader charge is not an oxidation state: in a salt it's usually smaller, and in an alloy it also counts how the atoms share the space.", "Our own script averages the atoms' charges, and gives any maximum of the density on a bond between two like atoms of a non-metal or metalloid to those atoms.", "Electrons between the atoms, as in an electride, count as an atom's unless the density has a maximum there.", "The values leave out spin–orbit coupling."], "values": {"mean_charges_e": {"La": 1.74, "Au": -1.09, "Al": 1.88}, "charges_of_unlike_sites_e": {"Au1": -1.21, "Au2": -0.97}, "mean_basin_volumes_Å3": {"La": 23.4, "Au": 24.1, "Al": 7.0}}, "structure": {"cell": {"a": 11.802, "c": 8.811}, "sites": [["La", "3a", 0, 0, 0], ["Au", "18g", 0.3809, 0, 0.5], ["Au", "18h", 0.0843, 0.9157, 0.3006], ["Al", "18h", 0.1375, 0.8625, 0.5843]], "relaxed_in": "r²SCAN", "starting_structure": "a calculated one from the Alexandria database"}, "ground_state": {"method": "r²SCAN", "program": "our DFT code", "energy_above_hull_meV_per_atom": 73, "magnetic_order": "none"}, "run_times": {"this_property": ["Our DFT code, r²SCAN single point with Bader charges (19 atoms, 7×7×7 k-mesh): 41 s on 16 vCPUs (Intel Xeon)."]}}